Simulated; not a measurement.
{"formula": "K2TbDyTe4", "space_group": "P2/m", "property": "refractive index and optical absorption", "method": {"name": "r²SCAN+rVV10 by independent particles, moved to HSE06's gap, without excitons, local fields, phonons or spin–orbit coupling", "program": "our DFT code", "known_error": "We have no test with 4f electrons held in the core, and in our tests on 54 other crystals with direct gaps over 1.2 eV, it missed the refractive index measured below the gap by 3% on average."}, "notes": ["If p, d or f levels of Te form a band edge, spin–orbit coupling mixes them, which can brighten a weak or forbidden transition, though not one that parity forbids, and can shrink the spread between polarisations. The 4f electrons of Tb and Dy are held in the core, so every transition from or to them is missing, and the real crystal can absorb light below these onsets.", "The onsets share the error of HSE06's gap. In our tests on six semiconductors with 4f electrons in the core, HSE06's gap was narrower than the measured one, mostly an edge of absorption, by 0.35 eV on average and by up to 0.6.", "The remaining notes are on the crystal's structure and ground state.", "Tb and Dy are calculated as trivalent, with their 4f electrons held in the core, so those moments and levels are left out. Their PAW files are pslibrary's, regenerated with an added f projector that was set by agreement with VASP.", "The gap in r²SCAN+rVV10 is typically 20 to 30% too narrow, by our tests.", "With spin–orbit coupling a gap in r²SCAN+rVV10 is usually too narrow, so it needn't be nearer the real one than the gap without.", "The ground state's values with spin–orbit coupling are our DFT code's without it, plus the changes that VASP finds in r²SCAN, since our DFT code can't add it with our PAW files that hold 4f electrons in the core."], "caution": "Some of these results are doubtful; see the notes after them.", "structure": {"cell": {"a": 7.725, "b": 4.46, "c": 8.5, "beta": 107.64}, "sites": [["K", "1a", 0, 0, 0], ["K", "1e", 0.5, 0.5, 0], ["Tb", "1f", 0, 0.5, 0.5], ["Dy", "1g", 0.5, 0, 0.5], ["Te", "2m", 0.2383, 0, 0.7121], ["Te", "2n", 0.2638, 0.5, 0.2884]], "relaxed_in": "r²SCAN+rVV10", "starting_structure": "a calculated one from the Alexandria database"}, "values": {"refractive_index_at_long_wavelengths": 2.51, "electronic_permittivity": 6.28, "refractive_index_at_589_nm": 2.81, "refractive_index_at_589_nm_by_polarisation": {"perpendicular to the ab plane": 2.59, "along a": 2.91, "along b": 2.92}, "birefringence_at_long_wavelengths": 0.176, "birefringence_at_589_nm": 0.323, "abbe_number": null, "onset_of_direct_absorption_at_1_per_μm_eV": 2.84, "onset_above_band_gap_eV": 0.95, "onset_of_direct_absorption_at_10_per_μm_eV": 2.91, "direct_absorption_at_589_nm_per_μm": 0, "efficiency_of_an_ideal_solar_cell_0.5_μm_thick_by_direct_absorption_percent": 4.2}, "ground_state": {"method": "r²SCAN+rVV10", "program": "our DFT code", "energy_above_hull_meV_per_atom": 0, "magnetic_order_without_4f_moments": "none"}, "notes_on_the_results": {"notes": ["Every transition is moved up by 0.36 eV, which makes the least direct gap 1.90 eV, as in HSE06. That is also its band gap.", "The transition across r²SCAN+rVV10's least direct gap, at Γ, is forbidden or nearly so: its Kane energy 2|p|²/m is under 0.01 eV. The first transition at that point whose mean Kane energy is 1 eV or more lies 1.00 eV higher.", "Direct absorption that is under 1 per μm, but can still matter in a thick piece, begins at the least direct gap of 1.90 eV.", "Some polarisation reaches 1 per μm at 2.84 eV, and at 2.92 eV all of them do, a spread of 0.09 eV. The first polarisation lies along a and the last perpendicular to the ab plane, 89° apart.", "Up to 9 eV, the mean ε₂, smoothed by 0.1 eV, has peaks of 12 at 3.2 eV, 9.5 at 5.4 eV and 8.8 at 6.5 eV.", "The mean index rises by 0.3829 from 656 to 486 nm, for an Abbe number of 4.7, which doesn't count, since the crystal absorbs at or near those wavelengths.", "Sunlight (AM1.5G) offers 17.1 mA/cm² above the band gap of 1.90 eV, of which a film 500 nm thick on a mirror, with no reflection at its front, absorbs 2.9. With only the radiative loss of a perfect absorber with that gap, a film's efficiency would be 4.2%.", "Spin–orbit coupling, which is left out, narrows the least direct gap by an estimated 0.30 eV, and may move the onsets by as much.", "The remaining notes are on the crystal's structure and ground state.", "The ground state's band edges weren't searched for again with spin–orbit coupling, so its gap with that may be too wide."]}, "run_times": {"this_property": ["Our DFT code, HSE06 single point with band energies (8 atoms, 45 k-points, bands at 4 k-points): 1.9 min on 16 vCPUs (AMD EPYC).", "Our DFT code, r²SCAN+rVV10 single point with independent-particle optics (8 atoms, 60 k-points, 30-point k-mesh for the optics, 110 bands, k·p interpolation between the k-points): 96 s on 4 vCPUs (Intel Xeon).", "Our DFT code, r²SCAN+rVV10 single point with independent-particle optics (8 atoms, 60 k-points, 1 k-point for the optics, 27 empty bands): 50 s on 4 vCPUs (Intel Xeon).", "Together these used 40 vCPU-minutes."]}}